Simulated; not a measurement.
{"formula": "FeP4", "space_group": "P2_1/c", "property": "each d shell's own U and V, and the gap and moments with them", "method": {"name": "linear response for U and V, starting from the crystal as relaxed in r²SCAN", "program": "dft", "settings": {"element": "Fe"}, "run_in": "PBEsol+U+V", "as_run": ["The DFT code calculated U and V by linear response in PBEsol, without spin and with no atom moved, and repeated that until they were self-consistent."], "by_quantity": ["band gap: PBEsol with its own U and V"], "in_general": "U, the repulsion within a d shell, and V, that with the ligands' p shells, come from their occupations' response to shifted levels, self-consistently in PBEsol, on the ground state's structure and magnetic order. A U belongs to its functional and orbitals, here the 2+ ions'. Gaps missed measured ones by 0.7 eV on average. A 3d oxide's valence top can be falsely O p, as in LiCoO₂. The DFT code calculates the states, their responses and each U and V. Our own scripts take means, gaps and orbitals' shares from its outputs, and the middle of any V that it gives only as a range.", "caveats": ["U and V are calculated, but the orbitals on which they act were chosen here partly for giving gaps nearer to some measured ones, perhaps including this crystal's."]}, "notes": ["The DFT code calculated U and V by linear response in PBEsol, without spin and with no atom moved, and repeated that until they were self-consistent."], "values": {"mean_U_by_linear_response_in_eV": 8.13, "mean_V_to_the_ligands_by_linear_response_in_eV": 0.55, "band_gap_by_PBEsol+U+V_in_eV": 1.17, "largest_moment_of_an_atom_by_PBEsol+U+V_in_μB": 0, "d_share_of_the_valence-band_top_by_PBEsol+U+V_in_%": 13}, "structure": {"cell": {"a": 4.615, "b": 13.641, "c": 6.997, "beta": 101.57}, "sites": [["Fe", "2a", 0, 0, 0], ["Fe", "4e", 0.1426, 0.1695, 0.3812], ["P", "4e", 0.0725, 0.7249, 0.8644], ["P", "4e", 0.1961, 0.5535, 0.2506], ["P", "4e", 0.2636, 0.6129, 0.6953], ["P", "4e", 0.3455, 0.1072, 0.1465], ["P", "4e", 0.3686, 0.056, 0.5706], ["P", "4e", 0.4927, 0.2195, 0.9686]], "relaxed_in": "r²SCAN", "starting_structure": "a calculated one from the Materials Project"}, "notes_on_the_results": {"notes": ["U: Fe1 8.10 and Fe2 8.15 eV. V: Fe–P 0.62 eV at 2.16 Å and 0.53 eV at 2.33 Å, with 0.50 to 0.62 eV at lengths between.", "Raising the d levels of one Fe atom drives electrons out of its shell at 0.453 per eV with the potential held, and at 0.101 once the other electrons have responded. U is roughly the difference of those two rates' reciprocals.", "Occupations of the natural d orbitals, out of 1: Fe1, 6.93 electrons, 0.94, 0.91, 0.88, 0.38, 0.36 of each spin; Fe2, 6.94 electrons, 0.92 × 2, 0.88, 0.40, 0.35 of each spin.", "Band gap: U and V give 1.17 eV, the same U alone gives 1.11 eV, and plain PBEsol gives 0.83 eV.", "Within 0.3 eV of the k-mesh's band edges, the valence band is 79% P p and 13% Fe d, and the conduction band 56% P p, 15% Fe d and 29% other orbitals. Here d is counted on the 2+ ions' orbitals, and the other orbitals are all the rest, such as s bands and the other cations' empty shells."]}, "run_times": {"this_calculation": ["PBEsol+U+V self-consistent Hubbard parameters by DFPT with ground states and bands (30 atoms, 6 k-points, 6-point q-mesh): 12 min on 16 vCPUs (AMD EPYC)."]}}